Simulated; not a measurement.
{"formula": "NiRuSi", "space_group": "Pnma", "property": "band gap", "method": {"name": "HSE06, without phonons or spin–orbit coupling", "program": "dft", "known_error": "In our tests HSE06 closed several narrow gaps, of up to 0.3 eV, and an optical one of 0.75 eV. A zero can also be false where the real crystal has a lower symmetry."}, "structure": {"cell": {"a": 4.99, "b": 3.995, "c": 7.149}, "sites": [["Ni", "4c", 0.0175, 0.25, 0.2162], ["Ru", "4c", 0.18, 0.25, 0.5786], ["Si", "4c", 0.1931, 0.25, 0.914]], "relaxed_in": "r²SCAN", "starting_structure": "a calculated one from the Alexandria database"}, "values": {"band_gap_eV": 0.0}, "ground_state": {"method": "r²SCAN", "program": "dft", "energy_above_hull_meV_per_atom": 81, "band_gap_eV": 0.0, "magnetic_order": "none"}, "notes_on_the_results": {"notes": ["The remaining notes are on the crystal's structure and ground state.", "The crystal lies 81 meV per atom above another structure of this formula, one built by analogy with a form of FeNiSi, in space group Pnma too but with its atoms arranged differently."]}, "run_times": {"this_property": ["HSE06 single point with band energies (12 atoms, 108 k-points, bands at 15 k-points): 19 s on 16 vCPUs (AMD EPYC)."]}}